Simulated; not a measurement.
{"series": "Ions by the loss of Me from SiMe(OH)ₙ, in the gas", "what_changes": "the number of OH ligands, n", "about": "These values are gathered from the members' own records, and the series may have further members that aren't given here. A pair of members is compared in the methods that have both. The methods disagree on it if two put it in opposite orders, each by more than any stated margin, and it's otherwise too close to tell if one is within that margin. Signs are counted likewise. A percentage is null where the mean size is within the margin. Agreement between methods doesn't show that they're right.", "quantities": [{"quantity": "the threshold at 0 K of dissociative attachment, with the electron on what is lost, in eV", "methods_and_checks": ["A threshold is the least energy that an electron has to bring for the parts at rest, with no barrier or resonance calculated, and a negative one means that the step gives out energy. Single points in PySCF, in a triple-zeta basis with diffuse functions (quadruple zeta for CCSD(T)), on ωB97X-D3(BJ) structures, with a shared spin–orbit shift and, unless the value is vertical, zero-point energy. A member may never have been made. Each ion has the lowest form that any start reached. Other isomers weren't searched for, and may lie lower. Thresholds of attachment aren't checked against measurements."], "members": [{"member": "e⁻ + SiMe → Si + CH3⁻", "ωB97M-V": 2.98, "PBE0-D3(BJ)": 3.04, "r²SCAN-D4": 2.95, "B2GP-PLYP-D3(BJ)": 2.94, "CCSD(T)": 2.88}, {"member": "e⁻ + SiMe(OH) → Si(OH) + CH3⁻", "ωB97M-V": 3.18, "PBE0-D3(BJ)": 3.14, "r²SCAN-D4": 3.06, "B2GP-PLYP-D3(BJ)": 3.12, "CCSD(T)": 3.1}, {"member": "e⁻ + SiMe(OH)2 → Si(OH)2 + CH3⁻", "ωB97M-V": 1.53, "PBE0-D3(BJ)": 1.93, "r²SCAN-D4": 1.96, "B2GP-PLYP-D3(BJ)": 1.75, "CCSD(T)": 1.62}, {"member": "e⁻ + SiMe(OH)3 → Si(OH)3 + CH3⁻", "ωB97M-V": 4.16, "PBE0-D3(BJ)": 4.06, "r²SCAN-D4": 3.93, "B2GP-PLYP-D3(BJ)": 4.1, "CCSD(T)": 4.1}], "agreement": {"margin": 0.05, "all methods": {"on_each_member's_sign": {"agree": 4, "disagree": 0}, "on_each_pair's_order": {"agree": 6, "disagree": 0}}, "PBE0-D3(BJ) against ωB97M-V": {"on_each_member's_sign": {"agree": 4, "disagree": 0}, "on_each_pair's_order": {"agree": 6, "disagree": 0}, "mean_difference": 0.08, "mean_absolute_difference_as_percent_of_the_mean_size": 5.1, "mean_absolute_difference_in_changes_between_members_as_percent_of_their_mean_size": 19.8}, "r²SCAN-D4 against ωB97M-V": {"on_each_member's_sign": {"agree": 4, "disagree": 0}, "on_each_pair's_order": {"agree": 6, "disagree": 0}, "mean_difference": 0.0125, "mean_absolute_difference_as_percent_of_the_mean_size": 6.8, "mean_absolute_difference_in_changes_between_members_as_percent_of_their_mean_size": 25.6}, "B2GP-PLYP-D3(BJ) against ωB97M-V": {"on_each_member's_sign": {"agree": 4, "disagree": 0}, "on_each_pair's_order": {"agree": 6, "disagree": 0}, "mean_difference": 0.015, "mean_absolute_difference_as_percent_of_the_mean_size": 3.2, "mean_absolute_difference_in_changes_between_members_as_percent_of_their_mean_size": 10.6}, "CCSD(T) against ωB97M-V": {"on_each_member's_sign": {"agree": 4, "disagree": 0}, "on_each_pair's_order": {"agree": 6, "disagree": 0}, "mean_difference": -0.0375, "mean_absolute_difference_as_percent_of_the_mean_size": 2.8, "mean_absolute_difference_in_changes_between_members_as_percent_of_their_mean_size": 7.3}}}, {"quantity": "the threshold at 0 K of dissociative ionisation, in eV", "methods_and_checks": ["A threshold is the least energy that an electron has to bring for the parts at rest, with no barrier or resonance calculated, and a negative one means that the step gives out energy. Single points in PySCF, in a triple-zeta basis with diffuse functions (quadruple zeta for CCSD(T)), on ωB97X-D3(BJ) structures, with a shared spin–orbit shift and, unless the value is vertical, zero-point energy. A member may never have been made. Each ion has the lowest form that any start reached. Other isomers weren't searched for, and may lie lower. The check that follows covers only the members that are marked as within it. On 16 measured thresholds of dissociative ionisation (of halomethanes, three hydrides and three carbonyls), ωB97M-V is off by a mean of 0.25 eV (2.1%), which passes the limit of 3% that was set beforehand, as do its trends."], "members": [{"member": "e⁻ + SiMe → Si⁺ + CH3 + 2 e⁻", "ωB97M-V": 10.92, "PBE0-D3(BJ)": 11.16, "r²SCAN-D4": 11.12, "B2GP-PLYP-D3(BJ)": 10.89, "CCSD(T)": 11.04}, {"member": "e⁻ + SiMe(OH) → Si(OH)⁺ + CH3 + 2 e⁻", "ωB97M-V": 9.65, "PBE0-D3(BJ)": 9.84, "r²SCAN-D4": 9.74, "B2GP-PLYP-D3(BJ)": 9.66, "CCSD(T)": 9.78}, {"member": "e⁻ + SiMe(OH)2 → Si(OH)2⁺ + CH3 + 2 e⁻", "ωB97M-V": 10.7, "PBE0-D3(BJ)": 10.8, "r²SCAN-D4": 10.62, "B2GP-PLYP-D3(BJ)": 10.69, "CCSD(T)": 10.81}, {"member": "e⁻ + SiMe(OH)3 → Si(OH)3⁺ + CH3 + 2 e⁻", "ωB97M-V": 10.81, "PBE0-D3(BJ)": 10.8, "r²SCAN-D4": 10.65, "B2GP-PLYP-D3(BJ)": 10.73, "CCSD(T)": 10.85}], "agreement": {"margin": 0.05, "all methods": {"on_each_member's_sign": {"agree": 4, "disagree": 0}, "on_each_pair's_order": {"agree": 5, "disagree": 0, "too_close_to_tell": 1}}, "PBE0-D3(BJ) against ωB97M-V": {"on_each_member's_sign": {"agree": 4, "disagree": 0}, "on_each_pair's_order": {"agree": 5, "disagree": 0, "too_close_to_tell": 1}, "mean_difference": 0.13, "mean_absolute_difference_as_percent_of_the_mean_size": 1.3, "mean_absolute_difference_in_changes_between_members_as_percent_of_their_mean_size": 21.4}, "r²SCAN-D4 against ωB97M-V": {"on_each_member's_sign": {"agree": 4, "disagree": 0}, "on_each_pair's_order": {"agree": 5, "disagree": 0, "too_close_to_tell": 1}, "mean_difference": 0.0125, "mean_absolute_difference_as_percent_of_the_mean_size": 1.3, "mean_absolute_difference_in_changes_between_members_as_percent_of_their_mean_size": 31.9}, "B2GP-PLYP-D3(BJ) against ωB97M-V": {"on_each_member's_sign": {"agree": 4, "disagree": 0}, "on_each_pair's_order": {"agree": 5, "disagree": 0, "too_close_to_tell": 1}, "mean_difference": -0.0275, "mean_absolute_difference_as_percent_of_the_mean_size": 0.3, "mean_absolute_difference_in_changes_between_members_as_percent_of_their_mean_size": 7.4}, "CCSD(T) against ωB97M-V": {"on_each_member's_sign": {"agree": 4, "disagree": 0}, "on_each_pair's_order": {"agree": 5, "disagree": 0, "too_close_to_tell": 1}, "mean_difference": 0.1, "mean_absolute_difference_as_percent_of_the_mean_size": 1.0, "mean_absolute_difference_in_changes_between_members_as_percent_of_their_mean_size": 7.1}}}, {"quantity": "the threshold at 0 K of dissociative attachment, with the electron on what remains, in eV", "methods_and_checks": ["A threshold is the least energy that an electron has to bring for the parts at rest, with no barrier or resonance calculated, and a negative one means that the step gives out energy. Single points in PySCF, in a triple-zeta basis with diffuse functions (quadruple zeta for CCSD(T)), on ωB97X-D3(BJ) structures, with a shared spin–orbit shift and, unless the value is vertical, zero-point energy. A member may never have been made. Each ion has the lowest form that any start reached. Other isomers weren't searched for, and may lie lower. Thresholds of attachment aren't checked against measurements."], "members": [{"member": "e⁻ + SiMe → Si⁻ + CH3", "ωB97M-V": 1.75, "PBE0-D3(BJ)": 1.52, "r²SCAN-D4": 1.3, "B2GP-PLYP-D3(BJ)": 1.64, "CCSD(T)": 1.52}, {"member": "e⁻ + SiMe(OH) → Si(OH)⁻ + CH3", "ωB97M-V": 2.92, "PBE0-D3(BJ)": 2.56, "r²SCAN-D4": 2.35, "B2GP-PLYP-D3(BJ)": 2.73, "CCSD(T)": 2.74}, {"member": "e⁻ + SiMe(OH)3 → Si(OH)3⁻ + CH3", "ωB97M-V": 2.78, "PBE0-D3(BJ)": 2.79, "r²SCAN-D4": 2.7, "B2GP-PLYP-D3(BJ)": 2.81, "CCSD(T)": 2.79}], "agreement": {"margin": 0.05, "all methods": {"on_each_member's_sign": {"agree": 3, "disagree": 0}, "on_each_pair's_order": {"agree": 2, "disagree": 1}}, "PBE0-D3(BJ) against ωB97M-V": {"on_each_member's_sign": {"agree": 3, "disagree": 0}, "on_each_pair's_order": {"agree": 2, "disagree": 1}, "mean_difference": -0.193, "mean_absolute_difference_as_percent_of_the_mean_size": 8.1, "mean_absolute_difference_in_changes_between_members_as_percent_of_their_mean_size": 31.6}, "r²SCAN-D4 against ωB97M-V": {"on_each_member's_sign": {"agree": 3, "disagree": 0}, "on_each_pair's_order": {"agree": 2, "disagree": 1}, "mean_difference": -0.367, "mean_absolute_difference_as_percent_of_the_mean_size": 14.8, "mean_absolute_difference_in_changes_between_members_as_percent_of_their_mean_size": 41.9}, "B2GP-PLYP-D3(BJ) against ωB97M-V": {"on_each_member's_sign": {"agree": 3, "disagree": 0}, "on_each_pair's_order": {"agree": 2, "disagree": 1}, "mean_difference": -0.09, "mean_absolute_difference_as_percent_of_the_mean_size": 4.4, "mean_absolute_difference_in_changes_between_members_as_percent_of_their_mean_size": 18.8}, "CCSD(T) against ωB97M-V": {"on_each_member's_sign": {"agree": 3, "disagree": 0}, "on_each_pair's_order": {"agree": 2, "disagree": 0, "too_close_to_tell": 1}, "mean_difference": -0.133, "mean_absolute_difference_as_percent_of_the_mean_size": 5.6, "mean_absolute_difference_in_changes_between_members_as_percent_of_their_mean_size": 20.5}}}]}